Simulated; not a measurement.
{"formula": "VCrMn2", "space_group": "Fm-3m", "property": "magnetocrystalline anisotropy and orbital moments", "method": {"name": "r²SCAN with spin–orbit coupling, by second variation with a local stand-in for r²SCAN's exchange–correlation kernel in the spins' response", "program": "dft", "known_error": "We haven't tested its orbital moments against measurements."}, "notes": ["In the calculated order, spins are opposed in all of the Cr–Mn pairs at 2.62 Å and in all of the Mn–V pairs at 2.62 Å. The real crystal's pattern can be another.", "Orbital moments are means over a site's atoms, within atomic spheres, in second variation, and positive where parallel to the atom's spin.", "The finest k-mesh has 729 points, with 44 empty bands and a smearing of 0.1 eV.", "The remaining notes are on the crystal's structure and ground state.", "r²SCAN can give a metal moments that are too large, or that the real one lacks, and can choose the wrong order.", "r²SCAN's large moments on Mn made several metals' volumes over 5% too large in our tests."], "values": {"anisotropy_constant_MJ_per_m3": null, "spin_magnetisation_T": 0.21, "orbital_moments_μB": {"spins along a": {"V": -0.02, "Cr": -0.018, "Mn": 0.003}}}, "structure": {"cell": {"a": 6.05}, "sites": [["V", "4a", 0, 0, 0], ["Cr", "4b", 0.5, 0.5, 0.5], ["Mn", "8c", 0.25, 0.25, 0.25]], "relaxed_in": "r²SCAN", "starting_structure": "a calculated one from the Alexandria database"}, "ground_state": {"method": "r²SCAN", "program": "dft", "energy_above_hull_meV_per_atom": 0, "magnetic_order": "ferrimagnetic"}, "notes_on_the_results": {"notes": ["Spin–orbit coupling is added to the collinear state by second variation. In r²SCAN the spin moments within atomic spheres are V −2.08, Cr −2.98, Mn 3.35 μB.", "The crystal and its order are cubic, so to second order in the coupling no direction is favoured. The fourth-order constant that is left isn't calculated. In a metal it is usually some hundredths of a MJ/m³, but can be much more where an atom has a large orbital moment."]}, "run_times": {"this_property": ["r²SCAN single point with force-theorem magnetic anisotropy (4 atoms, 9×9×9 k-mesh, spin-polarised): 26 s on 4 vCPUs (Intel Xeon)."]}}